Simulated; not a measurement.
{"formula": "CrPtB", "space_group": "Cmcm", "property": "magnetic ordering temperature, exchange couplings and magnons", "method": {"name": "r²SCAN linear response, with a classical Monte Carlo", "program": "The DFT code and UppASD 6.0.2"}, "notes": ["These values belong to the calculated collinear order, which may well not be the real one, and another order would have others.", "The spins are turned slightly, with all the electrons free to relax, and the energy is mapped on E = −Σ J e·e over pairs of unit vectors, so a positive J favours parallel spins.", "The model leaves out anisotropy, which can hold a collinear order against a small gain.", "The Curie–Weiss temperature is much rougher than an ordering temperature, and can have the wrong sign where couplings compete.", "A coupling's neighbours are the number of such pairs that an atom of its first site has, on average.", "The values leave out spin–orbit coupling.", "The remaining notes are on the crystal's structure and ground state.", "r²SCAN puts the magnetic metals Cr, Fe and Co too low in energy beside many of their compounds, so one that has been made can seem unstable, most of all where that element is among its competing phases.", "r²SCAN can give a metal moments that are too large, or that the real one lacks, and can choose the wrong order."], "caution": "Some of these results are doubtful; see the notes after them.", "values": {"neel_temperature_K": null, "mean_field_temperature_K": null, "curie_weiss_temperature_K": -1910, "model_keeps_the_order": false, "magnon_bandwidth_meV": null, "mean_spins_with_what_they_induce_μB": {"Cr": 2.5}, "chief_couplings": [{"pair": "Cr–Cr", "distance_Å": 2.61, "neighbours": 2, "spins": "opposed", "J_meV": -66.8}, {"pair": "Cr–Cr", "distance_Å": 2.92, "neighbours": 2, "spins": "parallel", "J_meV": -175.9}, {"pair": "Cr–Cr", "distance_Å": 3.35, "neighbours": 2, "spins": "parallel", "J_meV": 26.1}, {"pair": "Cr–Cr", "distance_Å": 4.24, "neighbours": 4, "spins": "opposed", "J_meV": -22.3}, {"pair": "Cr–Cr", "distance_Å": 5.85, "neighbours": 2, "spins": "parallel", "J_meV": 80.8}, {"pair": "Cr–Cr", "distance_Å": 5.92, "neighbours": 4, "spins": "opposed", "J_meV": -8.6}, {"pair": "Cr–Cr", "distance_Å": 7.08, "neighbours": 4, "spins": "opposed", "J_meV": -9.1}, {"pair": "Cr–Cr", "distance_Å": 8.77, "neighbours": 2, "spins": "parallel", "J_meV": -31.7}]}, "structure": {"cell": {"a": 3.346, "b": 13.866, "c": 2.923}, "sites": [["Cr", "4c", 0, 0.0778, 0.25], ["Pt", "4c", 0, 0.3115, 0.25], ["B", "4c", 0, 0.4662, 0.25]], "relaxed_in": "r²SCAN", "starting_structure": "a calculated one from the Alexandria database"}, "ground_state": {"method": "r²SCAN", "program": "dft", "energy_above_hull_meV_per_atom": 44, "magnetic_order": "antiferromagnetic"}, "notes_on_the_results": {"notes": ["In this calculation it is a metal. The moment on Pt (0.19 μB) counts as induced, and not as a spin. Induced moments are by Hirshfeld's partitioning.", "All of one atom's couplings add up to: Cr +115 meV. In such a sum each counts as positive where it favours this order. The model fades them out between 12 and 24 Å, and each sum is of the faded ones, though the chief couplings are given whole. Couplings that aren't listed change these sums markedly. In the model, parallel spins lie 305 meV per spin above this order, with the structure held.", "Cooled in UppASD, the model ends in a spiral or canted state, 320 meV per spin below this order. That gain is 84.9% of the cooled state's energy. In that state the Cr–Cr pairs at 2.61 Å that are opposed in this order have a mean cosine of 0.00, and the Cr–Cr pairs at 2.92 Å that are parallel in this order have a mean cosine of −1.00.", "In a classical Monte Carlo (UppASD) the cooled state orders at 1470 K, against 2940 K in mean field. Since that state isn't the collinear order that was calculated, neither of its temperatures is given as a value. Couplings from small turns may not hold so far from the calculated order, so they suggest only that turning some spins would lower it. In one direction the order has next to no stiffness, so the Monte Carlo's figure depends much on the shape of the sample that was simulated, and isn't given as a value.", "The response is on a k-mesh of 1,500 points, with a smearing of 0.1 eV.", "A metal's distant couplings converge slowly. In our test on 142 metals of up to 16 atoms, by the force theorem, a k-mesh 1.5 times as fine, with the couplings faded out by 36 Å, changed the mean-field temperature by a median 1%. It changed those stiffnesses and magnon speeds that we would give as values by a median 3%, and one in ten by over 14%, and it reversed the order's stability against small turns in 9 of the metals."]}, "run_times": {"this_property": ["r²SCAN single point (6 atoms, 192 k-points, spin-polarised, light settings): 32 s on 4 vCPUs (Intel Xeon).", "r²SCAN single point with exchange couplings (6 atoms, 1,500 k-points, spin-polarised): 15 min on 16 vCPUs (Intel Xeon).", "UppASD, classical Heisenberg Monte Carlo temperature scan with the model's ground state (2 spins and 1,694 couplings per cell, supercells of some thousands of spins): 12 min on 4 vCPUs (AMD EPYC).", "Together these used 4.9 vCPU-hours."]}}